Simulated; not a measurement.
{"formula": "Y3O", "space_group": "R-3c", "property": "magnetic moments under pressure", "method": {"name": "r²SCAN, from cells of slightly less and more volume with the shape and atoms relaxed, at 0 K", "program": "dft", "known_error": "In our tests of r²SCAN on three strongly magnetic metals, the net moment's fall with pressure was within 12% of the measured one in two of them, but three times too small in YFe₂, and in 29 crystals whose d ln m/d ln V was 1 or more, another meta-GGA found no magnetic order in half, and typically differed by a factor of two in the rest."}, "notes": ["The remaining notes are on the crystal's structure and ground state.", "r²SCAN can give a metal moments that are too large, or that the real one lacks, and can choose the wrong order."], "caution": "Some of these results are doubtful; see the notes after them.", "structure": {"cell": {"a": 6.139, "c": 17.134}, "sites": [["Y", "18e", 0.3482, 0, 0.25], ["O", "6b", 0, 0, 0]], "relaxed_in": "r²SCAN", "starting_structure": "a calculated one from the Alexandria database"}, "values": {"log_moment_slope_with_log_volume": 0.45, "hydrostatic_bulk_modulus_GPa": 70.6}, "ground_state": {"method": "r²SCAN", "program": "dft", "energy_above_hull_meV_per_atom": 99, "magnetic_order": "antiferromagnetic"}, "notes_on_the_results": {"notes": ["With 2% less and more volume (steps of 0.02 in ln V), and the shape and atoms relaxed, in the same magnetic order, the pressure changes by +1.47 and −1.35 GPa, which is a bulk modulus of 70.6 GPa. Each 1% of volume changes a by 0.32% and c by 0.36%.", "The integral of the spin density's size, which is 0.52 μB per atom, changes by −0.85% when squeezed and by +0.97% when stretched, so d ln m/d ln V is 0.45.", "Its elastic constants didn't settle whether the structure is mechanically stable, and these results are for it with its symmetry kept."]}, "run_times": {"this_property": ["r²SCAN relaxation in a fixed cell, 5 runs (16 atoms, 256 k-points, spin-polarised): from 27 s (1 step) to 50 s (3 steps) on 16 vCPUs (AMD EPYC), summing to 2.9 min."]}}